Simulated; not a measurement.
{"formula": "RuSb4", "space_group": "C2/c", "property": "optical response and colour of a metal", "method": {"name": "r²SCAN+rVV10", "program": "dft", "known_error": "In our tests on 21 metals, its reflectance near 633 nm missed the measured one by 4 percentage points in the median, but by 19 to 28 in copper, TiN and AuAl₂, and in an earlier test by 38 in VN."}, "notes": ["The spectrum is that of independent particles, without local fields or spin–orbit coupling. The free electrons' damping isn't calculated, but taken as 0.1 eV. The transitions between bands are smeared by 0.1 eV, and their lifetimes, which would smooth peaks and dips, are left out.", "A reflectance is a flat surface's at normal incidence, and the colour is that of its mirror reflection in daylight. They and ε are means over polarisations. The film is free-standing and has that mean ε, and the sunlight is AM1.5G. The sphere is far smaller than the wavelength, and a value for a range is a mean over photon energy."], "caution": "The crystal's structure or ground state is in some doubt; see the notes after the results.", "structure": {"cell": {"a": 6.232, "b": 12.541, "c": 7.291, "beta": 112.83}, "sites": [["Ru", "4e", 0, 0.0788, 0.25], ["Sb", "8f", 0.2393, 0.2733, 0.8076], ["Sb", "8f", 0.2447, 0.0628, 0.6461]], "relaxed_in": "r²SCAN+rVV10", "starting_structure": "a calculated one from the Alexandria database"}, "values": {"unscreened_plasma_energy_of_free_electrons_eV": null, "polarisation_of_plasmon_and_onset": "none, as they are those of the mean ε", "lowest_plasmon_eV": null, "interband_onset_eV": 0.41, "reflectance_percent": {"450 nm": 53, "550 nm": 51, "633 nm": 50, "650 nm": 50}, "permittivity_at_633_nm": {"ε1": 21, "ε2": 20}, "interband_ε2": {"0.5 eV": 1.7, "0.75 eV": 5.1, "1 eV": 10, "1.25 eV": 16, "1.5 eV": 18, "2 eV": 21, "3 eV": 24, "5 eV": 11}, "colour_CIELAB": {"L*": 77, "a*": 0, "b*": -2, "C*": 2}, "sunlight_absorbed_by_an_opaque_piece_percent": 50, "daylight_through_a_10_nm_film_percent": 18, "width_of_hyperbolic_range_eV": 0.0, "absorption_of_a_small_sphere_in_water_um2_per_um3": {"400 to 700 nm": 7.3, "700 to 1350 nm": 2.1}, "mean_interband_ε2_from_800_to_2500_nm": 11}, "ground_state": {"method": "r²SCAN+rVV10", "program": "dft", "energy_above_hull_meV_per_atom": 97, "magnetic_order": "none"}, "notes_on_the_results": {"notes": ["In this method it is a semimetal, whose few free carriers depend on how the Fermi level is smeared. Their plasma energy comes out about 0.5 eV (0.7 nearly perpendicular to the ab plane, 0.5 at 6° from a and 0.3 along b), which is too rough to count as a value, and the plasmon gets none either.", "Up to 8 eV, the mean ε₂ of the transitions between bands has a local peak of 25 at 2.7 eV. It first reaches 1 at 0.41 eV.", "The absorption of a small sphere of it in water has no strong, clear peak between 0.5 and 5 eV, but rises to 47 μm² per μm³ by 5 eV. The sphere's plasmon needs ε₁ near −3.5 and a small ε₂.", "From 3.23 eV to 3.74 eV, ε₁ is negative for one polarisation and positive for another. But to count as hyperbolic it has to be larger in size than ε₂ in both, and no such range is 0.05 eV wide. Within that stretch it comes nearest at 3.44 eV, where ε is −4.1 + 23i at 5° from c and 4.4 + 24i along b.", "The remaining notes are on the crystal's structure and ground state.", "The ground state's bands, in r²SCAN+rVV10, touch or overlap only slightly, and that functional can close a real gap."]}, "run_times": {"this_property": ["r²SCAN+rVV10 single point with independent-particle optics (10 atoms, 240 k-points, 160 bands, k·p interpolation between the k-points): 41 s on 16 vCPUs (AMD EPYC)."]}}